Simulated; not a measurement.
{"formula": "LaCuOS", "space_group": "P4/nmm", "property": "point defect", "of": {"defect": "N on O's site"}, "method": {"name": "HSE06 supercell at one k-point, with the atoms held where r²SCAN left them after a search in PBEsol, and corrected for its size", "program": "VASP 6.6.1, with our DFT code for the band gap and the permittivities, and pydefect 0.10.1 for the correction"}, "notes": ["Charges from +1 to −1 were calculated, in a supercell of 64 atoms whose images lie 11.3 Å apart. There, at one mean-value k-point, away from Γ, VASP relaxed nine defect structures with PBEsol, and then, with r²SCAN, the best at each charge that the defect held. A relaxation stops, often at its first step in the second functional, once it is predicted to gain under 4 meV more in the first or 8 meV in the second, and that gain is counted. One that runs out of steps may have up to 50 meV left. The size correction (after Kumagai and Oba) uses a static permittivity of 17 to 23 by axis.", "Only the nearest neighbours are listed, so longer bonds may be left out.", "The remaining notes are on the crystal's structure and ground state.", "r²SCAN puts Cu's and Ag's filled d levels too high, so such a compound's gap is typically 0.6 to 1.1 eV too narrow, and can close."], "caution": "Some of these results are doubtful; see the notes after them.", "structure": {"origin_choice": 2, "cell": {"a": 3.98, "c": 8.536}, "sites": [["La", "2c", 0.25, 0.25, 0.3515], ["Cu", "2a", 0.75, 0.25, 0], ["O", "2b", 0.75, 0.25, 0.5], ["S", "2c", 0.25, 0.25, 0.8419]], "relaxed_in": "r²SCAN", "starting_structure": "a measured one from the Crystallography Open Database"}, "values": {"host_band_gap_eV": 2.89, "stable_charges": [0, -1], "transition_levels": [{"charges": "0/-1", "above_valence_band_eV": 0.04, "below_conduction_band_eV": 2.85, "kind": "shallow acceptor"}]}, "ground_state": {"method": "r²SCAN", "program": "our DFT code", "energy_above_hull_meV_per_atom": 0, "magnetic_order": "none"}, "notes_on_the_results": {"notes": ["VASP then ran HSE06 on three of the defect's structures and on the perfect cell, with the atoms held. Those are the states that were stable in r²SCAN or might become so, and the hybrid hasn't tested any other charge. The valence-band top is the perfect cell's highest level, moved by r²SCAN's step from its k-point to the true top, and the gap of 2.9 eV is HSE06's by our DFT code.", "As the Fermi level rises through the gap, the defect's charge goes from 0 to −1. (0/−1) is shallow: no deeper state of its hole was found, and a hydrogen-like model with a calculated band mass of 1.2 free-electron masses binds it by roughly 0.04 eV. No positive state was found to be stable in the gap (though the crossing (+1/−1) lies only 0.19 eV inside the valence band).", "Counting from the valence-band top, the study from r²SCAN's energies, in the same gap, has (0/−1) shallow, about 0.04 eV from the valence-band top by a hydrogen-like model.", "At a charge of −1, it has 4 La at 2.31 Å and 4 O at 2.86 Å, where O had 4 La at 2.36 Å and 4 O at 2.81 Å.", "In HSE06 some of the charge is in a band at a charge of 0, so that state is left out.", "Much of the conduction-band bottom lies on La, whose 4f levels r²SCAN misplaces, so the defect's levels are less sure than usual.", "These further numbers aren't settled. A state at a charge of 0 isn't counted, since some of the charge is in a band. If it is counted, then by HSE06's own states, at +1, 0 and −1, (0/−1) lies 0.14 eV above the valence-band top. The energy of so spread a hole depends on the cell. At its one k-point, the perfect crystal's highest filled level lies 0.11 eV below the valence-band top, and the hole gains up to 0.12 eV by exchange with itself.", "A shallow level's depth isn't the hybrid's own, since the model takes its mass and permittivity from the study in r²SCAN. HSE06 often makes so wide a gap too narrow, by a few tenths of an eV or, in the widest, by over 2 eV, so levels may lie further from one edge or both than is given, and one just inside the true gap may be missed."], "on_the_method": {"known_error": "Only two deep acceptors' levels were checked, which were 0.06 and 0.13 eV deeper than measured."}}, "run_times": {"this_property": ["Our DFT code, r²SCAN single point (8 atoms, 64 k-points): 6 s on 4 vCPUs (AMD EPYC).", "Our DFT code, HSE06 single point (8 atoms, 64 k-points): 16 s on 16 vCPUs (AMD EPYC).", "Our DFT code, r²SCAN single point with band energies (8 atoms, 128 k-points, bands at 4 k-points): 6 s on 4 vCPUs (AMD EPYC).", "Our DFT code, r²SCAN DFPT Γ-point phonons, permittivity and Born charges with their ground state (8 atoms, 100 k-points, further k-points of its own for the field's response): 33 s on 16 vCPUs (AMD EPYC).", "pydefect, finite-size charge corrections, 11 runs: 2 to 4 s each on 4 vCPUs, summing to 29 s.", "Its runs, timed or not, include those on the perfect crystal, and the semilocal search for the defect's structures."]}}